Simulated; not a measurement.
{"material": "amorphous Y₆₈Hf₃₂ oxide", "family": "amorphous high-κ oxides", "design": {"base": "Y", "second": "Hf", "second_percent": 32, "third": null, "third_percent": 0, "fourth": null, "fourth_percent": 0, "nitrogen": 0}, "nominal_atomic_percent": {"Hf": 12.03, "O": 62.41, "Y": 25.56}, "method": "One cell of this glass, which learned potentials quenched from the melt and DFT then relaxed. One cell's values scatter about the glass's. Springs kept the hot anions from pairing. So fast a quench leaves more disorder than a real glass has, and the composition may really crystallise or unmix. VASP then calculated the cells in r²SCAN+rVV10 at one k-point, without spin. A cell counts as relaxed if no force is over 0.15 eV/Å. A learned potential proposes how the ions follow a strain or a field, and directions in which it slides are pinned. That can leave one cell's modulus a fifth too high. The moduli are Voigt's averages, an upper bound. Neighbours are counted within 1.32 times the cation's usual distance to its three nearest anions, and their means are over the cations. The mean bond length averages each kind of bond's median. The formation energy is from the elements' crystals and molecules, whose runs had their own cutoff and k-meshes, with no correction. The electrons' responses are plain r²SCAN's. The spectrum is of independent electrons on a finer mesh, with the empty bands raised by HSE06's shift. Tauc's line is fitted where α is 30,000 to 200,000 per cm, and no gap is given where it ends well below the cells' lowest transitions. The index is at 633 nm, from ε∞ in a finite field, with that spectrum's dispersion.", "check_against_measurements": {"summary": "Against measurements on dense films and bulk glasses of oxides and oxynitrides, this method's mean error, and its root-mean-square error in a change, were: density 1% low and 5% (45 cases); Young's modulus 18% low and 21% (29 cases); index 1% high and 3% (34 cases); dielectric constant κ 3% low and 37% (76 cases); Tauc gap 13% low and 23% (31 cases, and 1 with no value). Over amorphous materials of all sorts, they were 1% high and 2% for 50 bond lengths, and 1% high and 13% for 53 coordination numbers. No formation energy or thermal conductivity was compared.", "properties": {"density": {"bar": "met", "least_change_taken_as_resolved": "12%"}, "Young's modulus": {"bar": "missed, with an error in a change of 21% (23% among films), against a bar of 11% and 64% for predicting no change", "least_change_taken_as_resolved": "26%"}, "refractive index": {"bar": "missed, with an error in a change of 4.1% among films, against a bar of 3.5% and 19% for predicting no change", "least_change_taken_as_resolved": "7%"}, "dielectric constant κ": {"bar": "missed, with an error in a change of 37% (45% among films), against a bar of 15% and 90% for predicting no change", "least_change_taken_as_resolved": "57%"}, "Tauc gap": {"bar": "missed, with an error in a change of 23%, against a bar of 9% and 39% for predicting no change", "least_change_taken_as_resolved": "26%"}, "mean bond length": {"bar": "missed, with an error in a change of 2.7% among films, against a bar of 2% and 22% for predicting no change", "least_change_taken_as_resolved": "4%"}, "mean coordination number": {"bar": "missed, with an error in a change of 13% (15% among films), against a bar of 10% and 69% for predicting no change", "least_change_taken_as_resolved": "17%"}}}, "atoms_in_the_cell": {"Hf": 12, "O": 63, "Y": 26}, "density_g_per_cm3": 6.573, "youngs_modulus_gpa": 104.861, "mean_coordination": 6.421, "mean_bond_length_angstrom": 2.259, "formation_energy_ev_per_atom": -3.798, "bulk_modulus_gpa": 119.135, "shear_modulus_gpa": 38.743, "failures": [], "structure_from_the_learned_potential": {"cubic_cell_side_angstrom": 11.151, "positions_angstrom": {"Hf": [[0.719, 1.629, 0.031], [6.794, 8.878, 1.397], [6.832, 3.868, 1.595], [3.888, 0.108, 5.193], [0.683, 9.692, 10.425], [8.149, 7.167, 7.323], [9.234, 6.775, 0.996], [2.914, 4.714, 10.424], [4.571, 3.776, 4.707], [1.581, 0.333, 8.105], [10.306, 4.374, 5.82], [9.693, 1.881, 7.805]], "O": [[8.413, 0.7, 6.537], [4.489, 7.29, 8.635], [6.525, 7.339, 6.019], [0.608, 5.583, 6.466], [0.959, 3.121, 5.519], [3.008, 6.067, 0.638], [1.911, 9.364, 8.616], [8.261, 2.08, 1.646], [0.973, 1.84, 2.11], [5.808, 0.193, 5.793], [8.682, 0.414, 9.062], [5.478, 2.799, 2.906], [5.693, 5.364, 1.01], [6.152, 2.505, 0.219], [6.13, 3.283, 5.805], [6.449, 7.653, 2.978], [3.018, 8.039, 2.762], [9.847, 6.666, 8.483], [8.638, 3.282, 9.076], [2.242, 8.843, 0.209], [10.674, 11.068, 0.333], [7.58, 0.1, 3.554], [10.876, 4.683, 3.922], [2.507, 2.905, 0.013], [2.023, 0.177, 10.297], [11.096, 0.672, 6.767], [3.453, 2.026, 4.552], [10.401, 2.946, 0.056], [11.15, 8.615, 6.002], [0.152, 1.429, 9.156], [7.704, 7.681, 11.022], [10.958, 10.273, 3.789], [3.141, 4.503, 3.148], [4.601, 4.43, 9.493], [8.805, 8.947, 2.057], [7.076, 5.87, 8.393], [10.604, 9.527, 8.826], [7.421, 10.697, 0.432], [0.723, 7.29, 3.478], [7.853, 4.05, 3.38], [10.845, 3.609, 7.787], [2.256, 10.947, 6.204], [8.469, 8.851, 5.442], [10.668, 8.234, 0.17], [7.874, 9.067, 8.146], [10.912, 5.652, 0.706], [4.284, 9.211, 5.209], [9.879, 1.86, 3.853], [5.515, 10.042, 2.54], [1.47, 5.186, 9.184], [8.977, 6.009, 5.84], [6.237, 1.915, 8.746], [8.378, 4.896, 0.617], [2.715, 10.889, 3.523], [4.128, 0.826, 1.04], [2.406, 7.312, 5.935], [5.208, 5.671, 4.33], [9.065, 6.493, 2.886], [3.474, 4.725, 6.142], [2.85, 1.86, 8.177], [5.105, 8.308, 0.326], [8.738, 3.205, 6.41], [4.877, 10.772, 9.139]], "Y": [[6.473, 9.404, 4.62], [10.305, 4.727, 9.669], [9.476, 0.038, 2.414], [6.219, 0.872, 1.887], [5.877, 6.385, 10.166], [4.456, 6.466, 2.404], [3.829, 9.025, 9.666], [1.288, 7.188, 1.353], [1.905, 8.939, 4.62], [4.436, 6.908, 6.427], [6.842, 3.737, 7.815], [6.645, 0.001, 7.849], [1.676, 5.53, 4.539], [8.8, 9.529, 10.109], [8.14, 1.848, 10.602], [4.387, 1.629, 9.976], [3.109, 2.401, 2.273], [9.95, 3.65, 2.265], [0.712, 1.166, 4.533], [7.394, 6.035, 4.283], [7.768, 1.965, 4.776], [3.506, 9.926, 1.741], [9.69, 10.051, 6.808], [0.719, 7.446, 7.603], [9.968, 8.214, 4.007], [1.897, 3.734, 7.361]]}}, "structure_relaxed_by_dft": {"cubic_cell_side_angstrom": 11.133, "positions_angstrom": {"Hf": [[0.701, 1.643, 0.015], [6.801, 8.866, 1.397], [6.843, 3.845, 1.586], [3.877, 0.112, 5.187], [0.687, 9.682, 10.418], [8.139, 7.169, 7.297], [9.23, 6.764, 0.997], [2.922, 4.714, 10.373], [4.552, 3.773, 4.675], [1.568, 0.322, 8.095], [10.283, 4.366, 5.808], [9.663, 1.882, 7.785]], "O": [[8.395, 0.695, 6.522], [4.478, 7.249, 8.647], [6.502, 7.326, 6.013], [0.601, 5.578, 6.45], [0.938, 3.112, 5.518], [3.035, 6.084, 0.585], [1.927, 9.339, 8.62], [8.247, 2.068, 1.649], [0.938, 1.865, 2.095], [5.801, 0.224, 5.771], [8.684, 0.408, 9.034], [5.471, 2.797, 2.908], [5.686, 5.333, 1.01], [6.143, 2.495, 0.217], [6.115, 3.32, 5.787], [6.45, 7.637, 2.978], [3.01, 8.019, 2.772], [9.823, 6.685, 8.471], [8.606, 3.275, 9.055], [2.239, 8.835, 0.229], [10.646, 11.057, 0.332], [7.576, 0.082, 3.549], [10.872, 4.677, 3.911], [2.489, 2.916, 11.127], [2.001, 0.194, 10.279], [11.079, 0.682, 6.758], [3.419, 2.032, 4.542], [10.352, 2.946, 0.041], [0.004, 8.585, 6.006], [0.152, 1.463, 9.13], [7.694, 7.667, 11.005], [10.94, 10.252, 3.812], [3.13, 4.502, 3.114], [4.615, 4.383, 9.453], [8.805, 8.925, 2.047], [7.064, 5.865, 8.372], [10.612, 9.545, 8.806], [7.403, 10.67, 0.422], [0.721, 7.285, 3.478], [7.858, 4.037, 3.367], [10.806, 3.625, 7.774], [2.249, 10.918, 6.207], [8.448, 8.815, 5.46], [10.655, 8.213, 0.16], [7.857, 9.06, 8.137], [10.908, 5.629, 0.72], [4.28, 9.219, 5.184], [9.862, 1.854, 3.858], [5.518, 10.024, 2.54], [1.473, 5.206, 9.148], [8.964, 6.005, 5.819], [6.239, 1.89, 8.737], [8.361, 4.903, 0.579], [2.699, 10.883, 3.517], [4.112, 0.821, 1.034], [2.414, 7.304, 5.952], [5.179, 5.675, 4.32], [9.05, 6.463, 2.883], [3.45, 4.71, 6.12], [2.846, 1.85, 8.158], [5.093, 8.277, 0.364], [8.708, 3.203, 6.394], [4.859, 10.741, 9.122]], "Y": [[6.458, 9.384, 4.616], [10.246, 4.728, 9.658], [9.473, 0.038, 2.421], [6.208, 0.869, 1.884], [5.891, 6.362, 10.163], [4.469, 6.477, 2.382], [3.832, 8.987, 9.674], [1.299, 7.16, 1.355], [1.897, 8.929, 4.63], [4.433, 6.854, 6.436], [6.792, 3.733, 7.82], [6.634, 11.121, 7.834], [1.68, 5.529, 4.537], [8.801, 9.51, 10.086], [8.14, 1.833, 10.582], [4.378, 1.626, 9.953], [3.087, 2.397, 2.254], [9.965, 3.631, 2.265], [0.721, 1.169, 4.532], [7.372, 6.007, 4.277], [7.742, 1.96, 4.773], [3.512, 9.902, 1.754], [9.687, 10.036, 6.791], [0.749, 7.414, 7.616], [9.95, 8.184, 4.017], [1.879, 3.721, 7.35]]}}, "run_times": ["melt and quench on the learned potential PET-MAD-S 1.6 (with VASP's single points, to correct its pressure), 6 runs (96 to 101 atoms): 7,903 to 11,264 s each on 4 vCPUs (AMD EPYC).", "r²SCAN+rVV10 relaxation in VASP, 6 runs (96 to 101 atoms): 397 to 962 s each on 16 vCPUs (AMD EPYC).", "r²SCAN response to a field in VASP, 4 runs (96 to 101 atoms): 1,658 to 2,111 s each on 16 vCPUs (AMD EPYC).", "r²SCAN+rVV10 force constants in VASP, 4 runs (96 to 101 atoms): 628 to 853 s each on 16 vCPUs (AMD EPYC, Intel Xeon).", "r²SCAN+rVV10 elastic constants in VASP, 6 runs (96 to 101 atoms): 725 to 2,015 s each on 16 vCPUs (AMD EPYC, Intel Xeon).", "HSE06 levels in VASP, 4 runs (96 to 101 atoms): 309 to 547 s each on 16 vCPUs (AMD EPYC).", "r²SCAN optical spectrum in VASP, 4 runs (96 to 101 atoms): 574 to 829 s each on 16 vCPUs (AMD EPYC, Intel Xeon)."]}